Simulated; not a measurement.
{"formula": "BaAl4O7", "space_group": "Pnma", "property": "relaxed structure and formation energy", "method": {"name": "r²SCAN", "program": "dft", "known_error": "On oxides and halides in our tests, it missed measured formation enthalpies by 0.07 eV per atom and volumes by 1% on average. Its competing phases and elements may have used any of our builds. Put on one zero, their energies agreed within 0.13 meV per atom in nine of ten, but about one magnetic run in fifty ended in another state."}, "notes": ["A learned potential took the relaxation's first steps, and DFT finished it. No distortion of lower symmetry was looked for, except any that an order of spins or orbitals brings, so the crystal may be unstable against one.", "The hull is built from a list of measured and predicted phases of these elements, in the same method. Most of those were relaxed by a learned potential and then loosely by DFT, which in a few left the potential's cell as it was.", "A label such as Al1 counts that element's sites, in the structure's order.", "The formation energy is relative to bcc Ba, fcc Al and O₂ molecules.", "The relaxed crystal is itself among the listed phases, one from the Materials Project.", "The gap in r²SCAN is typically 20 to 30% too narrow, by our tests."], "structure": {"cell": {"a": 5.564, "b": 12.787, "c": 9.199}, "sites": [["Ba", "4c", 0.1293, 0.25, 0.0478], ["Al", "8d", 0.1293, 0.127, 0.6856], ["Al", "8d", 0.1785, 0.0752, 0.3377], ["O", "4c", 0.0564, 0.25, 0.7511], ["O", "8d", 0.0941, 0.6241, 0.726], ["O", "8d", 0.1641, 0.5642, 0.3092], ["O", "8d", 0.2417, 0.117, 0.5122]], "relaxed_in": "r²SCAN", "before_relaxation": {"source": "a calculated one from the Materials Project", "space_group": "Pnma", "cell": {"a": 5.631, "b": 12.948, "c": 9.281}, "sites": [["Ba", "4c", 0.1255, 0.25, 0.0491], ["Al", "8d", 0.1294, 0.127, 0.684], ["Al", "8d", 0.1785, 0.0744, 0.3361], ["O", "4c", 0.0612, 0.25, 0.7514], ["O", "8d", 0.0934, 0.6237, 0.7261], ["O", "8d", 0.163, 0.5643, 0.3087], ["O", "8d", 0.241, 0.1156, 0.5107]]}}, "values": {"formation_energy_eV_per_atom": -3.309, "energy_above_hull_meV_per_atom": 17, "cohesive_energy_eV_per_atom": 6.33, "band_gap_eV": 4.48, "gap_is_direct": true, "least_direct_gap_eV": 4.48, "density_g_per_cm3": 3.63, "volume_Å3_per_atom": 13.63, "magnetic_order": "none", "dimensions_of_bonding": 3, "is_polar": false, "nearest_neighbours_Å": {"Al–O": 1.72, "Ba–O": 2.76}, "neighbours": {"Ba": "9 O (7 at 2.76 to 2.91 and 2 at 3.43 Å) [1 more O at 3.63 Å]", "Al1 and Al2": "4 O at 1.72 to 1.82 Å [AlO₄ tetrahedron, angles 100 to 118°]", "O1 and O4": "2 Al at 1.72 to 1.73 Å (130 to 144° apart) and 1 Ba at 2.76 to 2.80 Å", "O2": "2 Al at 1.74 and 1.75 Å (134° apart) and 2 Ba at 2.77 and 2.91 Å", "O3": "3 Al (2 at 1.80 and 1 at 1.82 Å) and 1 Ba at 3.43 Å"}, "shortest_distances_of_other_pairs_Å": {"Al–Al": 3.02, "Ba–Al": 3.49}, "lowest_mixture_of_other_formulas": [{"formula": "Ba2Al6O11", "space_group": "Pnnm", "share_of_atoms": 0.663, "formation_energy_eV_per_atom": -3.328, "structure_is_by_analogy": true}, {"formula": "Ba7Al64O103", "space_group": "P-62m", "share_of_atoms": 0.337, "formation_energy_eV_per_atom": -3.324, "structure_is_from": "the Materials Project"}], "energy_above_that_mixture_meV_per_atom": 17}, "notes_on_the_results": {"notes": ["Through its 9 O, Ba shares edges with 2 Ba and 6 Al, and corners with 8 Al. Through its 4 O, Al1 shares an edge with 1 Ba, and corners with 2 Ba and 6 Al (Al–O–Al 113 to 144°). Through its 4 O, Al2 shares edges with 2 Ba, and corners with 2 Ba and 5 Al (Al–O–Al 118 to 144°).", "Another structure of this formula, one built by analogy with a form of SrAl₄O₇, in space group C2/c, lies 1 meV per atom below the crystal, which counts as a tie, and has nearly the same volume.", "No moments survive from a start with parallel spins.", "The band gap is direct, at Γ."]}, "run_times": {"relaxation_and_ground_state": ["The learned potential PET-MAD, first guess at the structure, which DFT may not use (48 atoms): 16 s on 4 vCPUs (AMD EPYC).", "r²SCAN single point, 2 runs (48 atoms): 11 s (60 k-points) and 16 s (16 k-points, spin-polarised) on 16 vCPUs (AMD EPYC).", "r²SCAN relaxation (48 atoms, 16 k-points, 5 steps): 10 s on 16 vCPUs (AMD EPYC).", "r²SCAN single point with band energies, 2 runs (48 atoms, 16 k-points): 11 s (bands at 5 k-points) and 21 s (bands at 42 k-points) on 16 vCPUs (AMD EPYC).", "Together these used 19 vCPU-minutes."]}}